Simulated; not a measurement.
{"formula": "C4H4CuN3O3", "space_group": "Pnma", "property": "electric field gradients and quadrupole couplings", "method": {"name": "r²SCAN+rVV10", "program": "dft", "known_error": "In our tests on 74 crystals, 83 quadrupole couplings of various elements lay typically 10% from the measured ones, and within 25% four times in five, though small ones can be far off."}, "notes": ["The gradients are for atoms at rest. Vzz is the tensor's principal value of largest size. A coupling is the size of eQVzz/h, for the isotope's tabulated quadrupole moment Q (Stone, IAEA, INDC(NDS)-0833, 2021). A site's number counts its element's sites in the structure's order.", "Our tests had no ²H, and no ¹⁴N in a molecule. Where water or a CH₃, NH₃ or NH₄ group turns, a measured coupling is an average, and can be far smaller.", "The remaining notes are on the crystal's structure and ground state.", "r²SCAN+rVV10 puts Cu's and Ag's filled d levels too high, so such a compound's gap is typically 0.6 to 1.1 eV too narrow, and can close."], "caution": "Some of these results are doubtful; see the notes after them.", "structure": {"cell": {"a": 8.135, "b": 6.48, "c": 11.394}, "sites": [["Cu", "4c", 0.0748, 0.25, 0.1603], ["C", "8d", 0.0815, 0.1436, 0.8406], ["C", "8d", 0.1801, 0.6437, 0.0856], ["O", "4c", 0.118, 0.25, 0.3537], ["O", "4c", 0.3569, 0.25, 0.1812], ["O", "4c", 0.4447, 0.25, 0.0002], ["N", "4c", 0.4728, 0.25, 0.1068], ["N", "8d", 0.0523, 0.5341, 0.1276], ["H", "8d", 0.1889, 0.0567, 0.814], ["H", "8d", 0.215, 0.0597, 0.5524]], "relaxed_in": "r²SCAN+rVV10", "starting_structure": "a measured one from the Crystallography Open Database"}, "values": {"sites": {"Cu": {"Vzz_1e21_V_per_m2": -6.17, "asymmetry": 0.73, "Vzz_axis": "along b", "isotope": "63Cu", "quadrupole_coupling_size_MHz": 32.8, "highest_NQR_line_MHz": 17.8}, "C1": {"Vzz_1e21_V_per_m2": -2.77, "asymmetry": 0.99}, "C2": {"Vzz_1e21_V_per_m2": 2.91, "asymmetry": 1.0}, "O1": {"Vzz_1e21_V_per_m2": 21.4, "asymmetry": 0.67, "isotope": "17O", "quadrupole_coupling_size_MHz": 13.2, "highest_NQR_line_MHz": 3.7}, "O2": {"Vzz_1e21_V_per_m2": 21.8, "asymmetry": 0.66, "isotope": "17O", "quadrupole_coupling_size_MHz": 13.5, "highest_NQR_line_MHz": 3.77}, "O3": {"Vzz_1e21_V_per_m2": 20.9, "asymmetry": 1.0, "isotope": "17O", "quadrupole_coupling_size_MHz": 12.9, "highest_NQR_line_MHz": 3.42}, "N1": {"Vzz_1e21_V_per_m2": 0.52, "asymmetry": 0.84, "isotope": "14N", "quadrupole_coupling_size_MHz": 0.256, "highest_NQR_line_MHz": 0.246}, "N2": {"Vzz_1e21_V_per_m2": -6.45, "asymmetry": 0.29, "isotope": "14N", "quadrupole_coupling_size_MHz": 3.19, "highest_NQR_line_MHz": 2.62}, "H1": {"Vzz_1e21_V_per_m2": 2.78, "asymmetry": 0.08, "isotope": "2H", "quadrupole_coupling_size_MHz": 0.192, "highest_NQR_line_MHz": 0.148}, "H2": {"Vzz_1e21_V_per_m2": 2.8, "asymmetry": 0.06, "isotope": "2H", "quadrupole_coupling_size_MHz": 0.193, "highest_NQR_line_MHz": 0.148}}}, "ground_state": {"method": "r²SCAN+rVV10", "program": "dft", "energy_above_hull_meV_per_atom": 481, "magnetic_order": "none"}, "notes_on_the_results": {"notes": ["By Löwdin's projections, Cu's d orbitals hold 9.65 electrons, and dxy + dx²−y² − (dxz + dyz)/2 − dz² is +0.24, with z along the axis of Vzz. These counts move charge from anions to cations, so they compare only between sites with like neighbours, and to about 0.03 electron. A positive imbalance makes Vzz more positive, but uneven p orbitals, which aren't counted, often outweigh it.", "Where the asymmetry is near 1, Vzz's sign and axis say little.", "The remaining notes are on the crystal's structure and ground state.", "Its volume ends 5% smaller than in the measured structure from which it began. The calculation leaves out thermal and zero-point expansion."]}, "run_times": {"this_property": ["r²SCAN+rVV10 single point with electric field gradients (60 atoms, 72 k-points): 24 s on 16 vCPUs (AMD EPYC).", "r²SCAN+rVV10 single point (60 atoms, 72 k-points): 41 s on 16 vCPUs (AMD EPYC).", "Together these used 17 vCPU-minutes."]}}